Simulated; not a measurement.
{"formula": "Sr2NiTiO6", "space_group": "Fm-3m", "property": "relaxed structure and formation energy", "method": {"name": "r²SCAN+U (U = 2.4 eV on Ni and 1.4 eV on Ti)", "program": "dft", "known_error": "On oxides and halides with a U in our tests, it missed measured formation enthalpies by 0.03 eV per atom and volumes by 1% on average. Its competing phases and elements may have used any of our builds. Put on one zero, their energies agreed within 0.13 meV per atom in nine of ten, but about one magnetic run in fifty ended in another state."}, "notes": ["A learned potential took the relaxation's first steps, and DFT finished it. No distortion of lower symmetry was looked for, except any that an order of spins or orbitals brings, so the crystal may be unstable against one.", "The hull is built from a list of measured and predicted phases of these elements, in the same method. Most of those were relaxed by a learned potential and then loosely by DFT, which in a few left the potential's cell as it was.", "The energies of the metals with a U, and of O₂, F₂ and Cl₂, each have a shift that is fitted to measured formation enthalpies.", "The formation energy is relative to fcc Sr (ferromagnetic in r²SCAN, unlike the real metal; the moments lower that metal by about 8 meV per Sr atom), Ni's fitted energy, Ti's fitted energy and O₂'s fitted energy.", "Our list of phases has no other structure of this formula, so none was compared.", "In a compound of low-spin Fe, Co or Ni without moments, the gap in r²SCAN+U can be too wide as well as too narrow."], "caution": "Some of these results are doubtful; see the notes after them.", "values": {"formation_energy_eV_per_atom": -2.597, "energy_above_hull_meV_per_atom": 68, "band_gap_eV": 0.55, "gap_is_direct": true, "least_direct_gap_eV": 0.55, "density_g_per_cm3": 5.62, "volume_Å3_per_atom": 11.17, "magnetic_order": "none", "dimensions_of_bonding": 3, "is_polar": false, "nearest_neighbours_Å": {"Ni–O": 1.88, "Ti–O": 1.95, "Sr–O": 2.7}, "neighbours": {"Sr": "12 O at 2.70 Å [SrO₁₂ cuboctahedron]", "Ni": "6 O at 1.88 Å [NiO₆ octahedron]", "Ti": "6 O at 1.95 Å [TiO₆ octahedron]", "O": "1 Ni at 1.88 Å, 1 Ti at 1.95 Å (Ni–O–Ti 180°) and 4 Sr at 2.70 Å"}, "shortest_distances_of_other_pairs_Å": {"Sr–Ni": 3.31, "Sr–Ti": 3.31, "Sr–Sr": 3.82, "Ni–Ti": 3.82}, "lowest_mixture_of_other_formulas": [{"formula": "SrNiO3", "space_group": "Pnma", "share_of_atoms": 0.5, "formation_energy_eV_per_atom": -1.87, "structure_is_from": "our own calculations"}, {"formula": "SrTiO3", "space_group": "I4/mcm", "share_of_atoms": 0.5, "formation_energy_eV_per_atom": -3.459, "structure_is_from": "the Materials Project"}], "energy_above_that_mixture_meV_per_atom": 68}, "structure": {"cell": {"a": 7.644}, "sites": [["Sr", "8c", 0.25, 0.25, 0.25], ["Ni", "4a", 0, 0, 0], ["Ti", "4b", 0.5, 0.5, 0.5], ["O", "24e", 0.2453, 0, 0]], "relaxed_in": "r²SCAN+U (U = 2.4 eV on Ni and 1.4 eV on Ti)", "before_relaxation": {"source": "a calculated one from the Alexandria database", "space_group": "Fm-3m", "cell": {"a": 7.827}, "sites": [["Sr", "8c", 0.25, 0.25, 0.25], ["Ni", "4a", 0, 0, 0], ["Ti", "4b", 0.5, 0.5, 0.5], ["O", "24e", 0.2506, 0, 0]]}}, "notes_on_the_results": {"notes": ["With a gap as narrow as this crystal's, r²SCAN+U can put the wrong valley lowest, as it does in Ge.", "Through its 12 O, Sr shares faces with 6 Sr, 4 Ni and 4 Ti, and corners with 12 Sr. Through its 6 O, Ni shares faces with 8 Sr, and corners with 6 Ti. Through its 6 O, Ti shares faces with 8 Sr, and corners with 6 Ni.", "No lower state came from starting with parallel spins.", "Occupations of the d shells' natural orbitals, out of 1 for each spin, with U = 2.4 eV on Ni and 1.4 eV on Ti: Ni, 1.00 × 3, 0.52 × 2 in both spins; Ti, 0.27 × 2, 0.21 × 3 in both spins.", "The band gap is direct, at Γ."]}, "run_times": {"relaxation_and_ground_state": ["The learned potential PET-OMat, first guess at the structure, which DFT may not use (10 atoms): 10 s on 4 vCPUs (AMD EPYC).", "r²SCAN+U single point, 11 runs (10 atoms): from 5 s (5×5×5 k-mesh, light settings) to 17 s (4×4×4 k-mesh, spin-polarised) on 4 vCPUs, summing to 1.9 min.", "r²SCAN+U relaxation (10 atoms, 6×6×6 k-mesh, 5 steps): 15 s on 4 vCPUs (AMD EPYC).", "r²SCAN+U search for the lowest filling of the orbitals (10 atoms, 3×3×3 k-mesh, spin-polarised, light settings): 11 s on 4 vCPUs (AMD EPYC).", "r²SCAN+U single point with band energies, 2 runs (10 atoms, 7×7×7 k-mesh): 8 s (bands at 6 k-points) and 9 s (bands at 45 k-points) on 4 vCPUs (AMD EPYC).", "Together these used 11 vCPU-minutes."]}}